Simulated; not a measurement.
{"formula": "Mn2AgZn9", "space_group": "P4/mmm", "property": "orbital make-up of the electronic states", "method": {"name": "r²SCAN, with Löwdin's projections of the states", "program": "our DFT code", "known_error": "In our tests on 61 crystals, our DFT code and VASP agreed within 0.05 eV on a centre and 1 point on a share nine times in ten, but another choice of orbitals often changes a share by 10 to 60% of itself, and typically moves a centre by 0.1 eV, or by 0.3 for an early metal's d and 0.7 for a metal's p."}, "notes": ["Our DFT code projects the states on free atoms' orbitals, made orthogonal by Löwdin's method, and our own script averages over energy, so counts and shares are approximate.", "A shell's centre is the mean energy of the middle 80% of its filled states, over all its element's atoms, and its marks are the means around their 10% and 90% points. Its count includes its share of the bonds, so a formally empty shell has one too.", "In our tests against measurement (in arXiv:1505.05245 and arXiv:2007.11150), r²SCAN put the d states of Zn and Cd 1.6 to 3.2 eV too high.", "Energies are from the Fermi level, and states are counted down to −12 eV, or −17 for Zn 3d. A shell may have gaps between its marks, so its centre is a mean and needn't be a level. Weight in a distant band can pull a mark far out, and the centre too.", "Densities of states are of both spins, and are converged to about 5%, except beside narrow peaks and in dips. Those at the Fermi level are averaged over about 0.1 eV, so beside a steep edge they take in its tail.", "The remaining notes are on the crystal's structure and ground state.", "r²SCAN can give a metal moments that are too large, or that the real one lacks, and can choose the wrong order."], "caution": "Some of these results are doubtful; see the notes after them.", "values": {"filled_shells": {"Mn 3d": {"electrons_per_atom": 5.9, "centre_eV": -2.84, "lower_mark_eV": -4.5, "upper_mark_eV": -0.9}, "Ag 4d": {"electrons_per_atom": 9.8, "centre_eV": -5.73, "lower_mark_eV": -7.4, "upper_mark_eV": -4.8}, "Zn 3d": {"electrons_per_atom": 10.0, "centre_eV": -7.77, "lower_mark_eV": -8.4, "upper_mark_eV": -7.2}}, "states_at_the_fermi_level_per_eV_per_atom": 0.29, "mean_states_per_eV_per_atom_in_ranges_from_the_fermi_level": {"−1.5 to 0 eV": 0.36, "−0.3 to 0 eV": 0.31, "0 to 0.3 eV": 0.26, "0 to 1.5 eV": 0.34}, "shares_at_the_fermi_level_percent": {"Mn 3d": 35, "Zn 3d": 2, "Ag 4d": 1, "the rest": 63}, "states_at_the_fermi_level_per_eV_per_atom_of_its_element": {"Mn 3d": 0.6, "Ag 4d": 0.031, "Zn 3d": 0.006}}, "structure": {"cell": {"a": 3.849, "c": 11.517}, "sites": [["Mn", "2g", 0, 0, 0.3388], ["Ag", "1a", 0, 0, 0], ["Zn", "1c", 0.5, 0.5, 0], ["Zn", "2e", 0, 0.5, 0.5], ["Zn", "2h", 0.5, 0.5, 0.3306], ["Zn", "4i", 0, 0.5, 0.1735]], "relaxed_in": "r²SCAN", "starting_structure": "a calculated one from the Alexandria database"}, "ground_state": {"method": "r²SCAN", "program": "our DFT code", "energy_above_hull_meV_per_atom": 15, "magnetic_order": "antiferromagnetic"}, "notes_on_the_results": {"notes": ["Within 1.5 eV of the Fermi level the density of states, per eV and atom and averaged over about 0.1 eV, is highest (0.51) at +0.80 eV. Within 1.5 eV of the Fermi level it is lowest (0.25) at +0.15 eV.", "The rest of the states lies in shells that aren't named, such as most elements' outer s, or in no orbital, as between the atoms. At the Fermi level it is so large that the named shells are a poor description. Most metals' empty p shells aren't projected on, so their neighbours' counts and shares take in part of that weight.", "The remaining notes are on the crystal's structure and ground state.", "Against the structure on which the magnetic orders were first compared, the lowest one's relaxation strains the crystal by up to 3.3%."]}, "run_times": {"this_property": ["Our DFT code, r²SCAN single point with density of states (24 atoms, 147 k-points, 864-point k-mesh for the density of states, spin-polarised): 65 s on 16 vCPUs (AMD EPYC)."]}}